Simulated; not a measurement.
{"formula": "Tl2HgZrCl6", "space_group": "R3", "property": "refractive index and optical absorption", "method": {"name": "r²SCAN+rVV10 by independent particles, moved to HSE06's gap, without excitons, local fields, phonons or spin–orbit coupling", "program": "dft", "known_error": "In our tests on 54 crystals with direct gaps over 1.2 eV, it missed the refractive index measured below the gap by 3% on average, while Abbe numbers were about a quarter too high, and absorption near the edge was often only half the measured."}, "notes": ["If p, d or f levels of Tl and Hg form a band edge, spin–orbit coupling mixes them, which can brighten a weak or forbidden transition, though not one that parity forbids.", "The onsets share the error of HSE06's gap. In our tests on 150 semiconductors to which it gave 1 to 4 eV, HSE06 missed the measured gap by 0.3 eV on average, and was up to about 1 eV too narrow in ionic ones.", "In our tests on five halides of Tl or Pb, HSE06's gap with the coupling was 0.4 to 1.0 eV narrower than the measured one.", "Coordinates of k are in the reciprocal axes of the conventional cell.", "The remaining notes are on the crystal's structure and ground state.", "The gap of a halide in r²SCAN+rVV10 is typically 25 to 35% too narrow, by our tests."], "caution": "The crystal's structure or ground state is in some doubt; see the notes after the results.", "values": {"refractive_index_at_long_wavelengths": 1.97, "electronic_permittivity": 3.87, "refractive_index_at_589_nm": 2.05, "refractive_index_at_589_nm_by_polarisation": {"across c": 2.02, "along c": 2.1}, "birefringence_at_long_wavelengths": 0.072, "birefringence_at_589_nm": 0.086, "abbe_number": 16, "onset_of_direct_absorption_at_1_per_μm_eV": 3.75, "onset_above_band_gap_eV": 0.02, "onset_of_direct_absorption_at_10_per_μm_eV": 3.83, "direct_absorption_at_589_nm_per_μm": 0, "efficiency_of_an_ideal_solar_cell_0.5_μm_thick_by_direct_absorption_percent": 0.4}, "structure": {"cell": {"a": 7.071, "c": 22.915}, "sites": [["Tl", "3a", 0, 0, 0], ["Tl", "3a", 0, 0, 0.4566], ["Hg", "3a", 0, 0, 0.1506], ["Zr", "3a", 0, 0, 0.6269], ["Cl", "9b", 0.1086, 0.7855, 0.564], ["Cl", "9b", 0.1218, 0.3433, 0.356]], "relaxed_in": "r²SCAN+rVV10", "starting_structure": "a calculated one from the Alexandria database"}, "ground_state": {"method": "r²SCAN+rVV10", "program": "dft", "energy_above_hull_meV_per_atom": 101, "magnetic_order": "none"}, "notes_on_the_results": {"notes": ["Every transition is moved up by 0.50 eV, which makes the least direct gap 3.74 eV, as in HSE06. That is also its band gap, to within 0.02 eV.", "The transition across r²SCAN+rVV10's least direct gap, at a point near k = (0, 0, 0.64), is weak: its Kane energy 2|p|²/m is 0.22 eV, as a mean over polarisations (0.00 across c and 0.65 along c). The first transition at that point whose mean Kane energy is 1 eV or more lies 1.14 eV higher. But absorption is strong just above that gap, so the transition across the least direct gap doesn't describe the edge.", "The polarisations' onsets lie close together: their spread, from where one reaches 1 per μm to where all do, is 0.03 eV.", "Up to 11 eV, the mean ε₂, smoothed by 0.1 eV, has peaks of 2.2 at 3.9 eV and 8.0 at 5.5 eV.", "The remaining notes are on the crystal's structure and ground state.", "The crystal's relaxation moved far from the starting structure."]}, "run_times": {"this_property": ["HSE06 single point with band energies (10 atoms, 16 k-points, bands at 4 k-points): 20 s on 16 vCPUs (AMD EPYC).", "r²SCAN+rVV10 single point with independent-particle optics (10 atoms, 4×4×4 k-mesh, 113 bands, k·p interpolation between the k-points): 58 s on 4 vCPUs (Intel Xeon).", "r²SCAN+rVV10 single point with independent-particle optics (10 atoms, 4×4×4 k-mesh, 1 k-point for the optics, 29 empty bands): 56 s on 4 vCPUs (Intel Xeon).", "Together these used 13 vCPU-minutes."]}}